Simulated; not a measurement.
{"formula": "YCoO3", "space_group": "Pnma", "property": "point defect", "of": {"defect": "Co on Y's site"}, "method": {"name": "HSE06 supercell at one k-point, with the atoms held where r²SCAN left them after a search in PBEsol, and corrected for its size", "program": "VASP 6.6.1, with our DFT code for the band gap and the permittivities, and pydefect 0.10.1 for the correction"}, "notes": ["Charges from +2 to −2 were calculated, in a supercell of 80 atoms whose images lie 10.3 Å apart. There, at one mean-value k-point, away from Γ, VASP relaxed 27 defect structures with PBEsol, and then, with r²SCAN, the best at each charge that the defect held. A relaxation stops, often at its first step in the second functional, once it is predicted to gain under 4 meV more in the first or 8 meV in the second, and that gain is counted. One that runs out of steps may have up to 50 meV left. The size correction (after Kumagai and Oba) uses a static permittivity of 16.7 to 17.5 by axis.", "VASP then ran HSE06 on five of the defect's structures and on the perfect cell, with the atoms held. Those are the states that were stable in r²SCAN or might become so, with any other spin that lay lowest in PBEsol but that neither of the two could hold, and the hybrid hasn't tested any other charge. The valence-band top is the perfect cell's highest level, moved by r²SCAN's step from its k-point to the true top, and the gap of 3.2 eV is HSE06's by our DFT code.", "The remaining notes are on the crystal's structure and ground state.", "A real form can lie above another if it is made at high pressure or temperature. DFT can also misrank two forms, as r²SCAN puts rutile above anatase, and hcp Co above bcc."], "caution": "Some of these results are doubtful; see the notes after them.", "structure": {"cell": {"a": 5.413, "b": 7.358, "c": 5.131}, "sites": [["Y", "4c", 0.0697, 0.25, 0.4816], ["Co", "4a", 0, 0, 0], ["O", "4c", 0.4739, 0.25, 0.5968], ["O", "8d", 0.2, 0.5488, 0.6945]], "relaxed_in": "r²SCAN", "starting_structure": "a calculated one from the Materials Project"}, "values": {"stable_charges": null, "transition_levels": null}, "ground_state": {"method": "r²SCAN", "program": "our DFT code", "energy_above_hull_meV_per_atom": 14, "magnetic_order": "none"}, "notes_on_the_results": {"notes": ["Its levels in HSE06 aren't settled, since not every run finished soundly.", "Counting from the valence-band top, the study from r²SCAN's energies, in the same gap, has (+2/+1) at 1.08 eV; (+1/0) at 1.49 eV; (0/−1) at 2.11 eV. Not all of that study's levels are settled.", "These further numbers aren't settled. By HSE06's own states, at −1 and −2, the charge is −1 throughout the gap.", "An electron that might trap itself beside it wasn't sought. The host's Co may turn high-spin beside a defect, which wasn't sought, so lower states may have been missed.", "The remaining notes are on the crystal's structure and ground state.", "The crystal lies 14 meV per atom above another structure of this formula, one from our own calculations in space group P2_1/m.", "At its size, the gap in r²SCAN is typically 20 to 40% too narrow, by our tests, and can be under half the real one."], "on_the_method": {"known_error": "This sort of defect wasn't checked systematically, but donors' levels deeper than 0.1 eV were 0.3 eV from measured ones on average, and anion vacancies' 0.5 eV."}}, "run_times": {"this_property": ["Our DFT code, r²SCAN single point, 2 runs (20 atoms): 9 s (54 k-points) and 15 s (200 k-points) on 4 vCPUs (AMD EPYC).", "Our DFT code, HSE06 single point with band energies (20 atoms, 90 k-points, bands at 4 k-points): 3.4 min on 16 vCPUs (AMD EPYC).", "Our DFT code, r²SCAN single point with band energies (20 atoms, 96 k-points, bands at 4 k-points): 21 s on 4 vCPUs (AMD EPYC).", "Our DFT code, r²SCAN DFPT Γ-point phonons, permittivity and Born charges with their ground state (20 atoms, 120 k-points, further k-points of its own for the field's response): 3.2 min on 16 vCPUs (AMD EPYC).", "pydefect, finite-size charge corrections, 30 runs: 2 to 3 s each on 4 vCPUs, summing to 64 s.", "Its runs, timed or not, include those on the perfect crystal, and the semilocal search for the defect's structures."]}}